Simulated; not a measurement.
{"formula": "Cs3Ba2NpS6", "space_group": "C2/m", "property": "orbital make-up of the electronic states", "method": {"name": "r²SCAN+rVV10, with Löwdin's projections of the states", "program": "our DFT code", "known_error": "In our tests on 61 crystals, our DFT code and VASP agreed within 0.05 eV on a centre and 1 point on a share nine times in ten, but another choice of orbitals often changes a share by 10 to 60% of itself, and typically moves a centre by 0.1 eV, or by 0.3 for an early metal's d and 0.7 for a metal's p."}, "notes": ["Our DFT code projects the states on free atoms' orbitals, made orthogonal by Löwdin's method, and our own script averages over energy, so counts and shares are approximate.", "A shell's centre is the mean energy of the middle 80% of its filled states, over all its element's atoms, and its marks are the means around their 10% and 90% points. Its count includes its share of the bonds, so a formally empty shell has one too.", "Energies are from the valence-band top, and states are counted down to −12 eV, or −17 for Cs 5p, Ba 5p, Np 6d and S 3p. A shell may have gaps between its marks, so its centre is a mean and needn't be a level. Weight in a distant band can pull a mark far out, and the centre too.", "In reality the 5f states of Np are much changed by spin–orbit coupling and by correlation, which are left out, so their figures are only a rough guide.", "The shares of the highest filled and the lowest empty state are means over any states that are degenerate with them. Those within 0.3 eV can differ, since a flatter band nearby can outweigh that state.", "The rest of the states lies in shells that aren't named, such as most elements' outer s, or in no orbital, as between the atoms. Most metals' empty p shells aren't projected on, so their neighbours' counts and shares take in part of that weight.", "The empty d shell of Ba is projected on for the shares, and not for the counts.", "The empty d shell of Cs isn't projected on, so the other atoms' shares take in part of that weight.", "The d shells of Ba and Np are wide enough to take in part of the neighbours' states, so their weight in the filled states can be too high.", "These states are calculated without spin–orbit coupling, which would split Ba 5p and Cs 5p.", "The remaining notes are on the crystal's structure and ground state.", "A partly filled 5f shell has several states in r²SCAN, and a calculation can end in one that is up to 0.1 eV per atom above the lowest, with another gap and another ranking of the magnetic orders.", "The ground state's moments on neptunium are the spins alone, without the orbital moments that spin–orbit coupling brings. The real moments on neptunium, and their order, may be quite different, or they may vanish.", "r²SCAN puts the filled 5f levels of neptunium too high and the empty ones too low, so the real gap may be much wider than r²SCAN's.", "r²SCAN+rVV10 can choose the wrong magnetic order, or give one to a crystal that really has none."], "caution": "The crystal's structure or ground state is in some doubt; see the notes after the results.", "structure": {"cell": {"a": 7.662, "b": 13.204, "c": 8.337, "beta": 107.69}, "sites": [["Cs", "2a", 0, 0, 0], ["Cs", "4g", 0, 0.3243, 0], ["Ba", "4h", 0, 0.1656, 0.5], ["Np", "2d", 0, 0.5, 0.5], ["S", "4i", 0.2821, 0, 0.6955], ["S", "8j", 0.206, 0.3574, 0.6904]], "relaxed_in": "r²SCAN+rVV10", "starting_structure": "a calculated one from the Alexandria database"}, "values": {"filled_shells": {"Cs 5p": {"electrons_per_atom": 6.0, "centre_eV": -8.26, "lower_mark_eV": -8.6, "upper_mark_eV": -8.0}, "Ba 5p": {"electrons_per_atom": 6.0, "centre_eV": -12.09, "lower_mark_eV": -12.7, "upper_mark_eV": -10.8}, "Np 6d": {"electrons_per_atom": 2.6, "centre_eV": null, "lower_mark_eV": null, "upper_mark_eV": -1.8}, "Np 5f": {"electrons_per_atom": 3.9, "centre_eV": -0.99, "lower_mark_eV": -1.6, "upper_mark_eV": -0.1}, "S 3p": {"electrons_per_atom": 5.0, "centre_eV": -1.51, "lower_mark_eV": -2.4, "upper_mark_eV": -0.7}}, "shares_within_0.3_eV_of_the_valence_band_top_percent": {"Np 5f": 60, "S 3p": 35, "Ba 5d": 2, "the rest": 3}, "shares_within_0.3_eV_of_the_conduction_band_bottom_percent": {"Np 5f": 57, "S 3p": 33, "Ba 5d": 4, "the rest": 6}, "shares_of_the_highest_filled_state_percent": {"Np 5f": 57, "S 3p": 39, "Ba 5d": 2, "the rest": 2}, "shares_of_the_lowest_empty_state_percent": {"Np 5f": 61, "S 3p": 26, "Ba 5d": 5, "the rest": 7}}, "ground_state": {"method": "r²SCAN+rVV10", "program": "our DFT code", "energy_above_hull_meV_per_atom": 4, "magnetic_order": "antiferromagnetic", "kind_of_order_is_decided_in_this_method": false}, "notes_on_the_results": {"notes": ["Part of Np 6d lies far down, among the s bands, which pull its lower mark down to −11.6 eV, and can pull its centre too, which comes out at −3.88 eV, so neither is given as a value.", "The highest energy at which Cs 5p holds most of the states is −7.96 eV, and the next band begins 5.15 eV above that. The highest energy at which Ba 5p holds most of the states is −11.91 eV, and the next band begins 0.05 eV above that.", "The remaining notes are on the crystal's structure and ground state.", "The magnetic order is undecided, since the lowest states are too close to rank with confidence. The spins lie 7.6 Å or more apart and hardly couple, so they would be paramagnetic at all but the lowest temperatures.", "The gap depends on the order: in r²SCAN+rVV10 and on the same k-points, another state, with a net moment of 2.0 μB per formula unit, has a gap that is 0.13 eV narrower."]}, "run_times": {"this_property": ["Our DFT code, r²SCAN+rVV10 single point with density of states, 2 runs (24 atoms, 36 k-points, 288-point k-mesh for the density of states, spin-polarised): 2.9 to 4.9 min each on 16 vCPUs (Intel Xeon).", "Of these, the runs added for the analysis of the shells (methods run: r²SCAN+rVV10) used 46 vCPU-minutes.", "Of these, the runs added for the analysis of the band edges (methods run: r²SCAN+rVV10) used 78 vCPU-minutes.", "A calculation may also rest on runs that weren't added for it."]}}